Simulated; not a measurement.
{"material": "ZnO with Be on 33.3% of the cation sites, stress-free", "wanted": "its permittivity, stiffness and piezoelectric constants", "series": ["ZnO with 16 X on cation sites, in a cell of 48 formula units, stress-free: the element X changes", "ZnO with n Be on cation sites, in a cell of 48 formula units, stress-free: the number n changes"], "method": "Plane-wave PAW DFT in our DFT code, at 0 K, in a neutral periodic cell of 48 formula units, Zn32Be16O48, with a smooth cutoff centred at 570 eV (510 in HSE06). Structures were searched with the learned potential PET-MAD, and relaxed on the forces of r²SCAN+rVV10. The cations are in one fixed quasi-random arrangement. The cell's a and c are relaxed, and it keeps its hexagonal shape. Values in r²SCAN, PBEsol, LDA and HSE06 are each relaxed again in that functional, on its own lattice. Gaps are between the last filled and the first empty level on four k-points that include Γ, after a search for lower electronic states. Optical permittivities and Born charges are by perturbation theory, on k-points that our DFT code refines. The ions' harmonic response, the stiffness and the Berry phases are by finite differences on a shifted 2×2×2 k-mesh, and in HSE06 on those four points.", "definitions": "Permittivities are relative and at fixed strain, stiffnesses are at fixed field, and piezoelectric constants are the proper ones. All are those of one domain, with no part from moving walls, hopping defects or a change of phase. Axis 3 is c, from a cation to the anion that it bonds along c, and the tensors are averaged about it. d33f = e33/C33 and e31f = e31 − e33·C13/C33 are a clamped film's, kt² = e33²/(e33² + ε₀·ε33·C33), and the sound speed is the longitudinal one at open circuit. The effective polar frequency is that at which one vibration with all the Born charges' strength would give the ions' part of the permittivity. The shifts are means along axis 3, for a field or a strain along it, and linearity is tested only there. Coordinations are Hoppe's effective ones.", "known_errors": ["Mean errors of r²SCAN+rVV10 against measurements at room temperature, with marks that were set beforehand: undoped wurtzites' stiffness, 5% on 15 values (mark 10%); undoped wurtzites' piezoelectric constants, 17% on 6 values (mark 20%); undoped wurtzites' static permittivity, 8% on 5 values (mark 15%); d33 in wurtzite alloys other than AlScN, 57% on 4 values (mark 30%), which misses; their gain in d33, 37% on 6 changes with doping (mark 50%); wurtzites' optical permittivity, 12% on 11 values (mark 10%) and 37% on 5 changes with doping (mark 50%), which misses.", "For ZnO and its alloys alone, the sizes were off by these amounts: static permittivity +12 to +18% (2 values); constants e +9 to +43% (3 values); constants d +71 to +122% (2 values); stiffness −19 to +14% (5 values); optical permittivity +13 to +20% (7 values).", "Most alloys' measured values are films' or resonators', and laboratories differ by up to about half, so that error may not all be the method's. Strained films, GaN's piezoelectric constants and hosts other than AlN, GaN and ZnO weren't checked against measurements.", "Against denser k-meshes, in three alloys, the semilocal permittivities, stiffnesses and e33 moved by 0.2% at most, and the shears' e by under 2%.", "In 8 polar cells VASP, along our DFT code's patterns of shifts, differed on average by 12.6% in the ions' part of ε33, 1.2% in e33 and 0.3% in C33.", "In 12 nitride alloys, the standard deviation between two or three quasi-random arrangements was 0 to 8% in e33, 1 to 12% in d33f and 0 to 5% in ε33."], "phases": {"wurtzite": {"static_permittivity_33": {"r²SCAN+rVV10": 9.71, "r²SCAN": 10.25, "PBEsol": 10.26, "LDA": 9.5, "HSE06": 10.14}, "static_permittivity_11": {"r²SCAN+rVV10": 8.79, "r²SCAN": 8.85, "PBEsol": 9.55, "LDA": 8.91, "HSE06": 8.4}, "optical_permittivity_33": {"r²SCAN+rVV10": 3.83, "r²SCAN": 3.8, "PBEsol": 4.23, "LDA": 4.14, "HSE06": 3.54}, "optical_permittivity_11": {"r²SCAN+rVV10": 3.75, "r²SCAN": 3.73, "PBEsol": 4.13, "LDA": 4.05, "HSE06": 3.47}, "e33_C_per_m2": {"r²SCAN+rVV10": 1.04, "r²SCAN": 0.82, "PBEsol": 1.0, "LDA": 1.05, "HSE06": 0.9}, "e31_C_per_m2": {"r²SCAN+rVV10": -0.55, "r²SCAN": -0.54, "PBEsol": -0.52, "LDA": -0.6, "HSE06": -0.62}, "e15_C_per_m2": {"r²SCAN+rVV10": -0.4, "r²SCAN": -0.37, "PBEsol": -0.36, "LDA": -0.41, "HSE06": -0.33}, "d33_pm_per_V": {"r²SCAN+rVV10": 7.3, "r²SCAN": 6.2, "PBEsol": 7.1, "LDA": 6.8, "HSE06": 6.5}, "d31_pm_per_V": {"r²SCAN+rVV10": -3.7, "r²SCAN": -3.3, "PBEsol": -3.7, "LDA": -3.6, "HSE06": -3.5}, "d15_pm_per_V": {"r²SCAN+rVV10": -7.0, "r²SCAN": -6.4, "PBEsol": -6.7, "LDA": -7.2, "HSE06": -5.7}, "d33f_pm_per_V": {"r²SCAN+rVV10": 4.01, "r²SCAN": 3.28, "PBEsol": 3.93, "LDA": 3.71, "HSE06": 3.61}, "e31f_C_per_m2": {"r²SCAN+rVV10": -1.02, "r²SCAN": -0.9, "PBEsol": -0.95, "LDA": -1.05, "HSE06": -0.99}, "thickness_coupling_kt2_percent": {"r²SCAN+rVV10": 4.6, "r²SCAN": 2.9, "PBEsol": 4.1, "LDA": 4.4, "HSE06": 3.5}, "C33_GPa": {"r²SCAN+rVV10": 260, "r²SCAN": 249, "PBEsol": 254, "LDA": 284, "HSE06": 251}, "C11_GPa": {"r²SCAN+rVV10": 250, "r²SCAN": 249, "PBEsol": 237, "LDA": 262, "HSE06": 249}, "C12_GPa": {"r²SCAN+rVV10": 129, "r²SCAN": 126, "PBEsol": 119, "LDA": 137, "HSE06": 120}, "C13_GPa": {"r²SCAN+rVV10": 117, "r²SCAN": 112, "PBEsol": 110, "LDA": 123, "HSE06": 105}, "C44_GPa": {"r²SCAN+rVV10": 56, "r²SCAN": 57, "PBEsol": 54, "LDA": 57, "HSE06": 58}, "sound_speed_along_c_km_per_s": {"r²SCAN+rVV10": 7.2, "r²SCAN": 7.02, "PBEsol": 7.11, "LDA": 7.39, "HSE06": 7.09}, "gap_eV": {"r²SCAN+rVV10": 2.36, "r²SCAN": 2.4, "PBEsol": 1.82, "LDA": 1.96, "HSE06": 3.65}, "lattice_constants_A": {"r²SCAN+rVV10": [3.05, 4.905], "r²SCAN": [3.059, 4.917], "PBEsol": [3.052, 4.921], "LDA": [3.011, 4.875], "HSE06": [3.064, 4.948]}, "what_explains_them_in_r²SCAN+rVV10": {"c_over_a": 1.608, "mean_u": 0.3792, "least_and_most_buckling_of_a_column_A": [0.48, 0.81], "volume_per_cation_site_A3": 19.75, "density_g_per_cm3": 5.262, "by_element": {"Zn": {"coordination": 4.0, "bond_A": 1.956, "bader_charge_e": 1.29, "born_charge_11_33_e": [2.02, 2.1], "shift_against_O_pm_per_MV_per_cm": 0.33, "shift_against_O_pm_per_percent_of_strain": 1.44}, "Be": {"coordination": 3.8, "bond_A": 1.675, "bader_charge_e": 1.76, "born_charge_11_33_e": [1.92, 1.96], "shift_against_O_pm_per_MV_per_cm": 0.27, "shift_against_O_pm_per_percent_of_strain": 0.02}, "O": {"coordination": 3.3, "bond_A": 1.803, "bader_charge_e": -1.44, "born_charge_11_33_e": [-1.99, -2.05]}}, "largest_shear_stress_that_the_held_shape_leaves_GPa": 0.7, "effective_polar_frequency_11_33_per_cm": [459, 437], "ions'_part_of_the_permittivity_33": {"linear": 5.89, "between fields of ±1 MV/cm": 5.89}, "with_the_ions_clamped": {"e33_C_per_m2": -0.63, "C33_GPa": 367}, "ions'_part_of_e33_C_per_m2": {"linear": 1.67, "between strains of ±0.5%": 1.65}}}}, "changes": {"from": "ZnO, stress-free", "the wurtzite phase's static permittivity along c": {"r²SCAN+rVV10": 0.19, "r²SCAN": 0.6, "PBEsol": -0.6, "LDA": -0.61, "HSE06": 1.1, "methods_agree_on_the_sign": "no"}, "the wurtzite phase's e33, in C/m²": {"r²SCAN+rVV10": -0.29, "r²SCAN": -0.44, "PBEsol": -0.25, "LDA": -0.27, "HSE06": -0.26, "methods_agree_on_the_sign": "yes"}, "the wurtzite phase's d33 with its plane clamped, in pm/V": {"r²SCAN+rVV10": -1.94, "r²SCAN": -2.43, "PBEsol": -1.82, "LDA": -1.8, "HSE06": -1.69, "methods_agree_on_the_sign": "yes"}, "the wurtzite phase's thickness coupling kt², in %": {"r²SCAN+rVV10": -4.0, "r²SCAN": -4.9, "PBEsol": -2.8, "LDA": -3.1, "HSE06": -3.6, "methods_agree_on_the_sign": "yes"}, "the wurtzite phase's C33, in GPa": {"r²SCAN+rVV10": 37, "r²SCAN": 28, "PBEsol": 37, "LDA": 45, "HSE06": 32, "methods_agree_on_the_sign": "yes"}}, "r²SCAN+rVV10_structure_of_the_wurtzite_phase": {"cell_A": [[9.149, 0.0, 0.0], [0.0, 10.564, 0.0], [0.0, 0.0, 9.81]], "fractional_positions": {"Zn": "0.0070 0.9789 0.9972; 0.1803 0.2475 0.0004; 0.0021 0.1763 0.2491; 0.0144 0.9907 0.5014; 0.1771 0.2575 0.5045; 0.0064 0.1616 0.7518; 0.1763 0.4239 0.7508; 0.0078 0.6686 0.2228; 0.1822 0.9076 0.2564; 0.0116 0.5173 0.4881; 0.0128 0.6738 0.7704; 0.1903 0.9058 0.7457; 0.3357 0.1681 0.2449; 0.4941 0.4278 0.2446; 0.4797 0.2571 0.5091; 0.3272 0.5065 0.9981; 0.4913 0.7497 0.0011; 0.4938 0.9045 0.2449; 0.4889 0.7465 0.4931; 0.4907 0.9183 0.7553; 0.8253 0.2468 0.0041; 0.6566 0.1765 0.2388; 0.6595 0.0070 0.4971; 0.8328 0.2607 0.4972; 0.6514 0.1738 0.7571; 0.8334 0.4246 0.7576; 0.6629 0.4987 0.0056; 0.8270 0.9126 0.2384; 0.6599 0.5019 0.4969; 0.8414 0.7490 0.4918; 0.6565 0.6599 0.7521; 0.8260 0.9087 0.7662", "Be": "0.1700 0.4246 0.2534; 0.0000 0.4662 0.0274; 0.1767 0.7568 0.9985; 0.1820 0.7460 0.4956; 0.3434 0.0001 0.9977; 0.4938 0.2425 0.9898; 0.3359 0.0000 0.5048; 0.3367 0.1692 0.7540; 0.4877 0.4164 0.7503; 0.3292 0.6580 0.2496; 0.3291 0.5092 0.4892; 0.3312 0.6623 0.7387; 0.6531 0.0001 0.0078; 0.8366 0.4253 0.2524; 0.8254 0.7546 0.0102; 0.6667 0.6597 0.2481", "O": "0.0091 0.9983 0.1970; 0.1724 0.2789 0.1997; 0.0051 0.1675 0.4485; 0.1873 0.4286 0.4272; 0.0053 0.9851 0.7018; 0.1892 0.2444 0.7059; 0.0011 0.1590 0.9517; 0.1419 0.4263 0.9494; 0.0022 0.4833 0.1899; 0.2002 0.7409 0.1683; 0.0306 0.6918 0.4267; 0.1980 0.9024 0.4576; 0.0022 0.5063 0.6847; 0.1899 0.7335 0.6670; 0.0019 0.7121 0.9647; 0.2009 0.9090 0.9472; 0.3349 0.0034 0.1621; 0.4909 0.2636 0.1545; 0.3294 0.1420 0.4390; 0.4724 0.4311 0.4423; 0.3385 0.0263 0.6753; 0.4728 0.2645 0.7061; 0.3500 0.1547 0.9289; 0.4935 0.4017 0.9249; 0.3092 0.5119 0.1968; 0.4965 0.7184 0.2023; 0.3162 0.6565 0.4253; 0.4789 0.9252 0.4440; 0.3492 0.5111 0.6816; 0.4774 0.7423 0.6947; 0.3119 0.6747 0.9137; 0.4997 0.9316 0.9551; 0.6568 0.0035 0.1735; 0.8301 0.2777 0.2019; 0.6542 0.1816 0.4364; 0.8388 0.4307 0.4193; 0.6644 0.0021 0.6932; 0.8319 0.2508 0.6963; 0.6456 0.1573 0.9568; 0.8533 0.4276 0.9555; 0.6851 0.5080 0.2049; 0.8100 0.7366 0.1784; 0.6664 0.6715 0.4160; 0.8320 0.9235 0.4350; 0.6410 0.4819 0.6970; 0.8320 0.7400 0.6878; 0.6822 0.6758 0.9479; 0.8037 0.9110 0.9654"}}, "run_times": ["one phase's search with PET-MAD, and its r²SCAN+rVV10 relaxations in our DFT code, 2 runs (96 atoms): 207 to 349 s each on 8 vCPUs (Intel Xeon).", "r²SCAN+rVV10 relaxations and responses to fields and strains, for 1 phase, in our DFT code (96 atoms): 2,548 s on 16 vCPUs (Intel Xeon).", "the phases relaxed again in r²SCAN, in our DFT code, with steps from PET-MAD (96 atoms): 43 s on 8 vCPUs (Intel Xeon).", "r²SCAN relaxations and responses to fields and strains, for 1 phase, in our DFT code (96 atoms): 2,164 s on 16 vCPUs (Intel Xeon 6975P-C).", "the phases relaxed again in PBEsol, in our DFT code, with steps from PET-MAD (96 atoms): 34 s on 8 vCPUs (Intel Xeon).", "PBEsol relaxations and responses to fields and strains, for 1 phase, in our DFT code (96 atoms): 2,442 s on 16 vCPUs (Intel Xeon 6975P-C).", "the phases relaxed again in LDA, in our DFT code, with steps from PET-MAD (96 atoms): 52 s on 8 vCPUs (Intel Xeon).", "LDA relaxations and responses to fields and strains, for 1 phase, in our DFT code (96 atoms): 3,828 s on 16 vCPUs (Intel Xeon).", "HSE06 relaxations and responses to fields and strains, for 1 phase, in our DFT code (96 atoms): 5,744 s on 16 vCPUs (AMD EPYC 9R45)."]}